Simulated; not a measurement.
{"formula": "Zr4Fe7Si6", "space_group": "Im-3m", "property": "altermagnetism and spin splitting", "method": {"name": "r²SCAN", "program": "dft", "known_error": "Its classing of a given order agreed with a second analysis for all 137 antiferromagnets in our tests, so it is as sure as the calculated order and structure."}, "notes": ["The remaining notes are on the crystal's structure and ground state.", "r²SCAN puts the magnetic metals Cr, Fe and Co too low in energy beside many of their compounds, so one that has been made can seem unstable, most of all where that element is among its competing phases.", "A non-collinear magnetic order, of which none was calculated, may be lower.", "r²SCAN can give a metal moments that are too large, or that the real one lacks, and can choose the wrong order."], "caution": "The crystal's structure or ground state is in some doubt; see the notes after the results.", "structure": {"cell": {"a": 7.843}, "sites": [["Zr", "8c", 0.25, 0.25, 0.25], ["Fe", "2a", 0, 0, 0], ["Fe", "12d", 0.25, 0, 0.5], ["Si", "12e", 0.3244, 0, 0]], "relaxed_in": "r²SCAN", "starting_structure": "a calculated one from the Alexandria database"}, "values": {"is_altermagnet": false, "largest_spin_moment_within_a_sphere_μB": 2.44}, "ground_state": {"method": "r²SCAN", "program": "dft", "energy_above_hull_meV_per_atom": 80, "magnetic_order": "antiferromagnetic", "kind_of_order_is_decided_in_this_method": false}, "notes_on_the_results": {"notes": ["In the calculated order, spins are opposed in 1/3 of the Fe2–Fe2 pairs at 2.77 Å and in none at 3.92 Å. An element's sites are numbered as they come in the structure. The real crystal's pattern can be another.", "It isn't an altermagnet, since a translation takes one spin's atoms to the other's, which makes the two spins' bands the same at every k-point. None of the orders that were searched is one.", "The remaining notes are on the crystal's structure and ground state.", "The magnetic order is undecided, since the lowest states are too close to rank with confidence.", "In its magnetic order, a distortion strains the crystal by up to 0.5% and shifts atoms by up to 0.02 Å, which is averaged out in the structure that is given."]}}